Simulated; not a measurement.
{"formula": "Au2SiS3", "space_group": "Cmc2_1", "property": "spin–orbit splittings at the band edges", "method": {"name": "r²SCAN with spin–orbit coupling", "program": "dft", "known_error": "In our tests on 11 semiconductors with no atom heavier than tellurium, r²SCAN's split-off energies were typically 5% under the measured ones (in Carrier and Wei, arXiv:cond-mat/0403409), while its gaps are usually too narrow, and its spin splittings have had only one test against measurement (Sakano et al., arXiv:1205.3005)."}, "notes": ["The bands, and so the gap, were made self-consistent with spin–orbit coupling, with no atom moved.", "Coordinates of k are in the reciprocal axes of the conventional cell.", "The remaining notes are on the crystal's structure and ground state.", "The gap in r²SCAN+rVV10 is typically 20 to 30% too narrow, by our tests.", "With spin–orbit coupling a gap in r²SCAN+rVV10 is usually too narrow, so it needn't be nearer the real one than the gap without."], "caution": "The crystal's structure or ground state is in some doubt; see the notes after the results.", "structure": {"cell": {"a": 11.635, "b": 7.799, "c": 5.9}, "sites": [["Au", "8b", 0.1338, 0.0064, 0], ["Si", "4a", 0, 0.3621, 0.3359], ["S", "4a", 0, 0.3838, 0.7034], ["S", "8b", 0.1561, 0.2297, 0.2591]], "relaxed_in": "r²SCAN+rVV10", "starting_structure": "a calculated one from the Alexandria database"}, "values": {"r²SCAN_gap_without_the_coupling_eV": 1.36, "r²SCAN_gap_with_the_coupling_eV": 1.25, "valence_top_at": "Γ", "conduction_bottom_at": "near k = (1, 0.23, 0)", "valence_spin_splitting_meV": 0, "valence_spin_splitting_coefficient_α_eV_Å": 0.07, "conduction_spin_splitting_meV": 4}, "ground_state": {"method": "r²SCAN+rVV10", "program": "dft", "energy_above_hull_meV_per_atom": 67, "magnetic_order": "none"}, "notes_on_the_results": {"notes": ["Without the coupling, neither edge is a threefold level that lies clear of the other bands, so no split-off energy is given.", "Spins at the valence edge: the band's two branches lie within 1 meV of each other. Near Γ they part by 2αk, with a linear coefficient α of 0.07 eV Å along [0 1 0] and next to nothing across it. The spins keep mostly to one axis, along [1 0 0]. Their component along it makes up 99% of their squared length, with each direction of k weighted by its splitting squared. Rashba's pattern makes up 61% of the spins' squared length, with the same weights.", "Spins at the conduction edge: the band's two branches lie 3.6 meV apart. The edge lies 0.188 Å⁻¹ from the zone-boundary point k = (1, 0, 0), where time reversal makes them meet, and 141 meV lower than the band there. That is more than the splitting, so the edge has been moved by something else, and no linear coefficient describes it. Close to that point the band's branches part by 2αk, with α of 0.10 eV Å along [0 1 0] and next to nothing across it, which doesn't count as the edge's.", "The remaining notes are on the crystal's structure and ground state.", "Another structure of this formula, one built by analogy with a form of Ag₂SiS₃, in space group Pnnm, lies 7 meV per atom below the crystal."]}, "run_times": {"this_property": ["r²SCAN single point, 2 runs (12 atoms): 12 s (36 k-points) and 21 s (160 k-points) on 4 vCPUs (AMD EPYC).", "r²SCAN single point with band energies, 2 runs (12 atoms, 36 k-points): 17 s (bands at 23 k-points) and 35 s (bands at 57 k-points) on 4 vCPUs (AMD EPYC).", "r²SCAN+SOC single point with band energies (12 atoms, 36 k-points, with a search for the band edges over many further k-points): 42 s on 16 vCPUs (AMD EPYC).", "Together these used 17 vCPU-minutes."]}}